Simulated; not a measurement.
{"series": "Capture at the levels of H_i–O_i in Hf₀.₅Zr₀.₅O₂ in hafnia's polar orthorhombic form, with Hf and Zr in alternate (001) planes", "what_changes": "the charge", "about": "These values are gathered from the members' own records, and the series may have further members that aren't given here. A pair of members is compared in the methods that have both. The methods disagree on it if two put it in opposite orders, each by more than any stated margin, and it's otherwise too close to tell if one is within that margin. Signs are counted likewise. A percentage is null where the mean size is within the margin. Agreement between methods doesn't show that they're right.", "quantities": [{"quantity": "the level above the valence band, in eV", "methods_and_checks": ["DFT, in supercells of 120 to 224 sites, with the screened hybrid HSE06, r²SCAN with 1/ε∞ of exact exchange (DD-r²SCAN), the middle-range hybrid HISS and plain r²SCAN. Each has its own band edges and its own curves, along the line between the two charges' minima. A small v is a vacancy. HSE06's levels passed their lab check, missing 55 measured ones, mostly in Si, Ge and GaN, by 0.13 eV on average (10% of the gap), while HISS's and r²SCAN's failed it. HSE06's differences within a host missed by 0.14 eV, nearly their own mean size, its only three in oxides were about 0.4 eV too shallow, and no gate oxide or silicon nitride was checked."], "members": [{"member": "(+2/+1)", "note": "Its own record has further notes. ", "HSE06": 0.72, "DD-r²SCAN": 1.03, "HISS": 1.16, "r²SCAN": 0.05}, {"member": "(0/-1)", "note": "0 is never the stable charge.", "HSE06": 1.37, "DD-r²SCAN": 1.73, "HISS": 1.84, "r²SCAN": 0.68}], "agreement": {"margin": 0.03, "all methods": {"on_each_member's_sign": {"disagree": 0}, "on_each_pair's_order": {"disagree": 0}}, "DD-r²SCAN against HSE06": {"on_each_member's_sign": {"disagree": 0}, "on_each_pair's_order": {"disagree": 0}, "mean_difference": 0.335, "mean_absolute_difference_as_percent_of_the_mean_size": 32.1, "mean_absolute_difference_in_changes_between_members_as_percent_of_their_mean_size": 7.7}, "HISS against HSE06": {"on_each_member's_sign": {"disagree": 0}, "on_each_pair's_order": {"disagree": 0}, "mean_difference": 0.455, "mean_absolute_difference_as_percent_of_the_mean_size": 43.5, "mean_absolute_difference_in_changes_between_members_as_percent_of_their_mean_size": 4.6}, "r²SCAN against HSE06": {"on_each_member's_sign": {"disagree": 0}, "on_each_pair's_order": {"disagree": 0}, "mean_difference": -0.68, "mean_absolute_difference_as_percent_of_the_mean_size": 65.1, "mean_absolute_difference_in_changes_between_members_as_percent_of_their_mean_size": 3.1}}}, {"quantity": "the mean of the two charges' relaxation energies, in eV", "methods_and_checks": ["DFT, in supercells of 120 to 224 sites, with the screened hybrid HSE06, r²SCAN with 1/ε∞ of exact exchange (DD-r²SCAN), the middle-range hybrid HISS and plain r²SCAN. Each has its own band edges and its own curves, along the line between the two charges' minima. A small v is a vacancy. These missed their lab check: 20 in HSE06, mostly in GaN, were too large by 0.17 eV on average (53% of their mean), as an offset and not a factor, though changes within a host were good to 28%."], "members": [{"member": "(+2/+1)", "note": "Its own record has further notes. HSE06's and r²SCAN's rest on an extended curve.", "HSE06": 1.27, "DD-r²SCAN": 1.29, "HISS": 1.46, "r²SCAN": 0.98}, {"member": "(0/-1)", "note": "0 is never the stable charge. r²SCAN's rests on an extended curve.", "HSE06": 1.52, "DD-r²SCAN": 1.56, "HISS": 1.67, "r²SCAN": 1.27}], "agreement": {"margin": 0.03, "all methods": {"on_each_member's_sign": {"disagree": 0}, "on_each_pair's_order": {"disagree": 0}}, "DD-r²SCAN against HSE06": {"on_each_member's_sign": {"disagree": 0}, "on_each_pair's_order": {"disagree": 0}, "mean_difference": 0.03, "mean_absolute_difference_as_percent_of_the_mean_size": 2.2, "mean_absolute_difference_in_changes_between_members_as_percent_of_their_mean_size": 8.0}, "HISS against HSE06": {"on_each_member's_sign": {"disagree": 0}, "on_each_pair's_order": {"disagree": 0}, "mean_difference": 0.17, "mean_absolute_difference_as_percent_of_the_mean_size": 12.2, "mean_absolute_difference_in_changes_between_members_as_percent_of_their_mean_size": 16.0}, "r²SCAN against HSE06": {"on_each_member's_sign": {"disagree": 0}, "on_each_pair's_order": {"disagree": 0}, "mean_difference": -0.27, "mean_absolute_difference_as_percent_of_the_mean_size": 19.4, "mean_absolute_difference_in_changes_between_members_as_percent_of_their_mean_size": 16.0}}}, {"quantity": "the classical barrier to capturing an electron, in eV, where the level is in the gap and the curves give one under 2.5", "methods_and_checks": ["DFT, in supercells of 120 to 224 sites, with the screened hybrid HSE06, r²SCAN with 1/ε∞ of exact exchange (DD-r²SCAN), the middle-range hybrid HISS and plain r²SCAN. Each has its own band edges and its own curves, along the line between the two charges' minima. A small v is a vacancy. These missed their lab check: half of 16 in HSE06 were 0.12 to 2.3 eV where the measured activation energy is under 0.09, so a high one doesn't show that the real capture is slow."], "members": [{"member": "(+2/+1)", "note": "Its own record has further notes. "}, {"member": "(0/-1)", "note": "0 is never the stable charge. HSE06's rests on an extended curve."}]}, {"quantity": "the classical barrier to capturing a hole, in eV, where the level is in the gap and the curves give one under 2.5", "methods_and_checks": ["DFT, in supercells of 120 to 224 sites, with the screened hybrid HSE06, r²SCAN with 1/ε∞ of exact exchange (DD-r²SCAN), the middle-range hybrid HISS and plain r²SCAN. Each has its own band edges and its own curves, along the line between the two charges' minima. A small v is a vacancy. These missed their lab check: half of 16 in HSE06 were 0.12 to 2.3 eV where the measured activation energy is under 0.09, so a high one doesn't show that the real capture is slow."], "members": [{"member": "(+2/+1)", "note": "Its own record has further notes. HSE06's and r²SCAN's rest on an extended curve.", "HSE06": 0.05, "DD-r²SCAN": 0.01, "HISS": 0.01}, {"member": "(0/-1)", "note": "0 is never the stable charge. DD-r²SCAN's and r²SCAN's rest on an extended curve.", "HSE06": 0.0, "DD-r²SCAN": 0.03, "HISS": 0.02, "r²SCAN": 0.04}]}]}